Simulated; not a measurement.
{"formula": "CaAg2SiTe4", "space_group": "I-42m", "property": "piezoelectric response", "method": {"name": "r²SCAN+rVV10, from the Berry phases and stresses of strained cells, the Born charges and the vibrations at Γ, at 0 K, with the response to a field in r²SCAN", "program": "dft", "known_error": "In our tests of r²SCAN on three crystals like wurtzite, d₃₃ was 2 to 20% from the measured one, and a soft crystal's coefficients, or those whose electrons' and atoms' parts largely cancel, can be much further off."}, "notes": ["The values leave out spin–orbit coupling.", "The remaining notes are on the crystal's structure and ground state.", "r²SCAN+rVV10 puts Cu's and Ag's filled d levels too high, so such a compound's gap is typically 0.6 to 1.1 eV too narrow, and can close."], "caution": "Some of these results are doubtful; see the notes after them.", "values": {"largest_longitudinal_e_C_per_m2": null, "largest_longitudinal_d_pC_per_N": null, "largest_shear_d_pC_per_N": null, "size_of_hydrostatic_d_pC_per_N": null, "largest_longitudinal_g_mV_m_per_N": null, "largest_thickness_coupling_k2_percent": null, "largest_shear_thickness_coupling_k2_percent": null, "largest_clamped_film_e31f_C_per_m2": null, "largest_harvesting_figure_GPa": null, "e_C_per_m2": null, "d_pC_per_N": null}, "structure": {"cell": {"a": 6.788, "c": 11.22}, "sites": [["Ag", "4d", 0, 0.5, 0.25], ["Ca", "2a", 0, 0, 0], ["Si", "2b", 0, 0, 0.5], ["Te", "8i", 0.2137, 0.2137, 0.3707]], "relaxed_in": "r²SCAN+rVV10", "starting_structure": "a calculated one from the Alexandria database"}, "ground_state": {"method": "r²SCAN+rVV10", "program": "dft", "energy_above_hull_meV_per_atom": 83, "magnetic_order": "none"}, "notes_on_the_results": {"notes": ["No reliable coefficients were found. The lowest vibration at Γ has a frequency of 11i cm⁻¹, which is within its error of zero, so the calculation can't tell whether the crystal would distort. That vibration's kinetic energy is 64% Te, 24% Ag and 11% Ca."]}, "run_times": {"this_property": ["r²SCAN+rVV10 finite-difference Γ-point phonons with their ground state (8 atoms, 75 k-points): 37 s on 16 vCPUs (AMD EPYC).", "r²SCAN DFPT permittivity and Born charges with their ground state (8 atoms, 75 k-points, further k-points of its own for the field's response): 20 s on 16 vCPUs (AMD EPYC).", "Together these used 15 vCPU-minutes."]}}